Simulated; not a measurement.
{"formula": "PuSn3", "space_group": "Pm-3m", "property": "surface energy and work function", "of": {"face": "(1 1 0)", "termination": "half a plane of PuSn, with 2 Sn at 1.64 Å beneath it as cut"}, "method": {"name": "r²SCAN on a slab", "program": "dft", "known_error": "In our r²SCAN tests on four faces of Fe and Ni, work functions were 0.25 to 1.0 eV too low, and Fe's mean surface energy matched measurement; other magnets' are untested."}, "notes": ["The slab was started in the crystal's magnetic order, and no other was tried at the face.", "Its f electrons can settle in other orbitals than the crystal's, which isn't checked directly. In our tests that moved a metal's surface energy by about 0.1 J/m², and made an oxide's far too high.", "The surface stress is rough: in our test on one face of a metal, it went from 0.8 to 1.9 N/m with the mesh and the thickness.", "The moments are sizes, for each element's outermost atoms, however deep those lie. Each is within a sphere whose radius is about 0.4 of its atom's shortest bond, so a change in that bond at the face changes the value by that alone.", "The cut leaves half of one plane on each side, and a face that ends in a whole plane can have very different values.", "The cut breaks 19.3 Pu–Sn (3.29 to 3.31 Å) and 19.3 Sn–Sn (3.29 to 3.31 Å) bonds per nm², for the two new faces together.", "The slab is bare and stoichiometric. A learned potential (PET-OMat) chose its cut and starting positions, from which r²SCAN relaxed it. A reconstruction may have been missed, and no other thickness was tried.", "The values leave out spin–orbit coupling.", "The remaining notes are on the crystal's structure and ground state.", "A partly filled 5f shell has several states in r²SCAN, and a calculation can end in one that is up to 0.1 eV per atom above the lowest, with another gap and another ranking of the magnetic orders. In our tests, r²SCAN's volumes for metals with moments on plutonium ran from 6% too small to 10% too large.", "The ground state's moments on plutonium are the spins alone, without the orbital moments that spin–orbit coupling brings. The real moments on plutonium, and their order, may be quite different, and in many such metals they vanish.", "DFT can miss strong correlation in the 5f bands of plutonium, so the real states at the Fermi level may be quite different.", "r²SCAN can give a metal moments that are too large, or that the real one lacks, and can choose the wrong order."], "caution": "The crystal's structure or ground state is in some doubt; see the notes after the results.", "values": {"surface_energy_J_per_m2": 0.77, "work_function_eV": 3.58, "tensile_surface_stress_averaged_over_directions_N_per_m": 1.0, "outer_atoms_move_out_from_slab_middle_A": {"Pu": -0.23, "Sn": -0.15}, "moment_within_spheres_of_topmost_atoms_μB": {"Pu": 5.29}, "their_moment_within_spheres_in_the_crystal_μB": {"Pu": 5.26}}, "structure": {"cell": {"a": 4.672}, "sites": [["Pu", "1a", 0, 0, 0], ["Sn", "3c", 0, 0.5, 0.5]], "relaxed_in": "r²SCAN", "starting_structure": "a measured one from the Crystallography Open Database", "slab": {"atoms": 32, "thickness_A": 13.1, "surface_cell": {"a": 6.57, "b": 9.44, "gamma": 90.0}}}, "ground_state": {"method": "r²SCAN", "program": "dft", "energy_above_hull_meV_per_atom": 0, "magnetic_order": "antiferromagnetic"}, "notes_on_the_results": {"notes": ["Another cut of this face gives 0.78 J/m², as the mean of its two sides.", "Another cut of this face gives 0.78 J/m².", "The remaining notes are on the crystal's structure and ground state.", "In its magnetic order, a distortion strains the crystal by up to 1.0%, which is averaged out in the structure that is given."]}, "run_times": {"this_property": ["The learned potential PET-OMat, first guess at the structure, which DFT may not use (8 atoms): 6 s on 4 vCPUs (AMD EPYC).", "The learned potential PET-OMat, screening and relaxations of candidate slabs, 3 runs (at most 96 atoms): from 30 s (1 face) to 75 s (9 faces) on 16 vCPUs, summing to 2.3 min.", "r²SCAN relaxation in a fixed cell, 5 runs (spin-polarised, cell with vacuum): from 7.2 min (32 atoms, 24 k-points, 4 steps) to 71 min (32 atoms, 24 k-points, 5 steps) on 16 vCPUs, summing to 3.0 h.", "r²SCAN single point, 8 runs (spin-polarised): from 32 s (8 atoms, 1,134 k-points) to 41 min (32 atoms, 54 k-points, cell with vacuum) on 16 vCPUs (Intel Xeon), summing to 82 min.", "r²SCAN single point (32 atoms, 54 k-points, spin-polarised, cell with vacuum): 16 min on 32 vCPUs (Intel Xeon).", "r²SCAN relaxation in a fixed cell, with its SCF unconverged (16 atoms, 48 k-points, spin-polarised, cell with vacuum): 11 min on 16 vCPUs (Intel Xeon).", "Together these used 82 vCPU-hours.", "These runs were for 5 cuts of its faces together."]}}